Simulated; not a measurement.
{"formula": "CaNi2TeO6", "space_group": "R3", "property": "Bader charges", "method": {"name": "r²SCAN+U (U = 2.4 eV on Ni), with Bader's analysis of the density", "program": "our DFT code", "known_error": "In our tests on over 100 crystals, our DFT code's and VASP's mean charges of an element differed by 0.01 e in the median, and by about 0.3 e at most, in perchlorates, where our DFT code's match a calculation with all the electrons."}, "notes": ["A Bader charge is not an oxidation state: in a salt it's usually smaller, and in an alloy it also counts how the atoms share the space.", "Our own script averages the atoms' charges, and gives any maximum of the density on a bond between two like atoms of a non-metal or metalloid to those atoms.", "The values leave out spin–orbit coupling.", "The remaining notes are on the crystal's structure and ground state.", "In our tests on oxides of divalent Mn or Ni, the gap in r²SCAN with a U was mostly too narrow, by up to 1.8 eV.", "r²SCAN+U can choose the wrong magnetic order, or give one to a crystal that really has none."], "structure": {"cell": {"a": 5.256, "c": 14.368}, "sites": [["Ca", "3a", 0, 0, 0], ["Ni", "3a", 0, 0, 0.2049], ["Ni", "3a", 0, 0, 0.7139], ["Te", "3a", 0, 0, 0.5161], ["O", "9b", 0.0182, 0.3406, 0.1165], ["O", "9b", 0.0722, 0.7042, 0.2709]], "relaxed_in": "r²SCAN+U (U = 2.4 eV on Ni)", "starting_structure": "a calculated one from the Alexandria database"}, "values": {"mean_charges_e": {"Ca": 1.61, "Ni": 1.32, "Te": 3.38, "O": -1.27}, "mean_basin_volumes_Å3": {"Ca": 11.2, "Ni": 9.3, "Te": 8.8, "O": 12.7}}, "ground_state": {"method": "r²SCAN+U", "program": "our DFT code", "energy_above_hull_meV_per_atom": 18, "magnetic_order": "ferrimagnetic"}, "notes_on_the_results": {"notes": ["The remaining notes are on the crystal's structure and ground state.", "Its opposed Ni moments are equal, as in an antiferromagnet, and it counts as ferrimagnetic only because no symmetry relates their sites."]}, "run_times": {"this_property": ["Our DFT code, r²SCAN+U single point with Bader charges (10 atoms, 7×7×7 k-mesh, spin-polarised): 71 s on 4 vCPUs (AMD EPYC)."]}}